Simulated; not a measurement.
{"formula": "CoZnAs", "space_group": "P4/nmm", "property": "magnetic ground state among collinear orders", "method": {"name": "r²SCAN", "program": "dft", "known_error": "On metals of V to Ni other than oxides and halides in our tests, it told rightly whether a magnet has a net moment or is an antiferromagnet in 82 of 96, made strong magnets' net moments 14% too large on average, and gave moments to 13 of 22 that have no magnetic order. Its competing phases and elements may have used any of our builds. Put on one zero, their energies agreed within 0.13 meV per atom in nine of ten, but about one magnetic run in fifty ended in another state."}, "notes": ["The moments are spins alone, and a site's is that within a sphere whose radius is about 0.4 of its atom's shortest bond.", "r²SCAN puts the magnetic metals Cr, Fe and Co too low in energy beside many of their compounds, so one that has been made can seem unstable, most of all where that element is among its competing phases.", "Plain r²SCAN's moments in the antiferromagnetic metals that we tested were about right where the measured ones are large, but 1 to 2 μB too high where those are about 2 μB or less. Plain r²SCAN also gives moments, small or large, to many metals that have no magnetic order."], "caution": "Some of these results are doubtful; see the notes after them.", "values": {"magnetic_order": "antiferromagnetic", "kind_of_order_is_decided_in_this_method": false, "net_moment_μB_per_formula_unit": 0.0, "site_moments_μB": {"Co": [0.9, -0.9]}, "list_of_orders": [{"order": "the ground state's order (spins opposed in none of the Co–Co pairs at 2.78 Å and all at 5.49 Å)", "energy_meV_per_magnetic_atom": -1.2}, {"order": "parallel spins", "energy_meV_per_magnetic_atom": 0}, {"order": "spins opposed in none of the Co–Co pairs at 2.78 Å and half at 5.49 Å", "energy_meV_per_magnetic_atom": 0.7}, {"order": "spins opposed in 1/4 of the Co–Co pairs at 2.78 Å and all at 5.49 Å", "energy_meV_per_magnetic_atom": 37}, {"order": "spins opposed in all of the Co–Co pairs at 2.78 Å and all at 5.49 Å", "energy_meV_per_magnetic_atom": 123}]}, "structure": {"origin_choice": 2, "cell": {"a": 3.925, "c": 5.496}, "sites": [["Co", "2a", 0.75, 0.25, 0], ["Zn", "2c", 0.25, 0.25, 0.296], ["As", "2c", 0.25, 0.25, 0.7468]], "relaxed_in": "r²SCAN", "starting_structure": "a calculated one, made by putting other elements into a structure from the Materials Project or the Crystallography Open Database and relaxing it with the learned potential PET-OMat"}, "ground_state": {"method": "r²SCAN", "program": "dft", "energy_above_hull_meV_per_atom": 33}, "notes_on_the_results": {"notes": ["By their coarse meshes of k-points, the list's energies can be several meV off.", "The magnetic order is undecided, since the lowest states are too close to rank with confidence. One of them has a net moment of 0.8 μB per formula unit, and the values are for another. Spins are parallel out to 3.93 Å, and opposed in all of the Co–Co pairs at 5.50 Å and in none at 5.55 Å. The spins form alternating (001) layers, 5.5 Å apart.", "This is the lowest state found from 12 collinear starts. The list's distances and energies, per Co, are from rougher runs with fewer k-points, on the structure relaxed from parallel spins. With the two compared states relaxed and with the full k-points, this state lies 3.7 meV per Co below parallel spins. The list leaves out further states, from +38 up."]}}